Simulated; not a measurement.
{"step": "PH2* → PH* + H*", "face": "η₂-CuAl(001)", "about": "Part of a network of reactions for the thermal atomic layer deposition of CuAl on itself. The slab was cut from the crystal at rev-vdW-DF2's lattice (a = 12.064, b = 4.085, c = 6.914 Å), and is 11.3 Å thick, with its lowest 70% of atoms held and Al and Cu outermost. That cell is monoclinic, with β = 124.9°. In rev-vdW-DF2 it had the lowest surface energy of 43 endings of 6 low-index faces that aren't polar, each in its smallest cell, at chemical potentials midway between those of the film's equilibria with its two neighbouring solids. In rev-vdW-DF2's tests of this slab with Cl, CO and an adatom, a finer k-mesh than the energies' moved an energy of adsorption by up to 0.02 eV (1.6%), a wider cell (where the site was the same) by 0.01 eV (1.1%), and more held layers by 0.05 eV (3.6%), where the percentages are of those energies' mean size. The film is taken to be this form of the crystal, though it may grow in another, or be amorphous.", "method": "Plane-wave PAW DFT in our DFT code. rev-vdW-DF2 made the structures and vibrations, from starts that learned potentials proposed, and r²SCAN+rVV10, optB88-vdW and RPBE are single points on those structures. optB88-vdW is close kin to rev-vdW-DF2, so their agreement shows little, and RPBE has no dispersion, so it binds large fragments too weakly. A star marks what is adsorbed. Each fragment is alone in its cell on a clean face, where a film that grows is crowded and rough. Energies are electronic, with no zero-point energy unless they say so. The slab is Al60Cu55, with its lowest 80 atoms held, in a cell of 1.23 nm² by 27.5 Å, with a dipole correction. Its k-mesh is 2×2 shifted for structures and 3×3 shifted for energies, which are extrapolated from a Gaussian smearing of 0.2 eV. Each energy had a search for lower electronic states. rev-vdW-DF2's also tested for a magnet, and the other methods have spin only where it found one. Wavenumbers are with the slab held still, so by the reduced mass the stretch of a bond to one of its atoms is too low, by up to about half where that atom is much the lighter. Reactants and products are each at their lowest found, and apart, from runs that aren't among those timed here. Atoms count as bonded within 1.22 times the sum of their covalent radii plus 0.1 Å, and hollows of different stacking aren't told apart.", "search": "The learned potential PET-MAD began 18 scans and 40 guesses with the bonds half made, and refined the lowest, which it also tried at 24 other places. Another learned potential climbed from 32 copies of the lowest tops. DFT tried 3 of the lowest paths, and a lower one may exist. Moves between sites and conformers are taken to be faster than the step. One calculator jumped between all these structures, which is the likely cause of any warning on its trajectory's energy.", "known_errors": ["Against 15 barriers of small molecules on Ru, Rh, Ir and NiAl, derived from measurements (three are those of functionals that match molecular beams, one of them RPBE), the mean absolute error was 0.41 eV (46% of the mean size) in rev-vdW-DF2, 0.50 (55%) in r²SCAN+rVV10, 0.35 (39%) in optB88-vdW and 0.16 (18%) in RPBE. On average rev-vdW-DF2 put the 7 from the gas 0.56 eV (77%) too low, the 5 splittings on the surface 0.29 eV (31%) too low and the 3 recombinations 0.28 eV (22%) too high. In rev-vdW-DF2, 29 differences between them of over 0.2 eV (0.87 on average) were 58% off, and 86% had the right sign. So rev-vdW-DF2 missed our pass mark (0.2 eV and 25%, with differences under 50% off and 85% right in sign). RPBE met it. Trends between faces are barely tested. No measured case had a halogen, a precursor or a large ligand, or was on Mo or a silicide.", "A random 162 steps were searched again on PET-MAD alone, about three times as hard and from another seed. In rev-vdW-DF2 its top was over 0.1 eV lower (about 14% of a typical barrier) in 24, and that much higher in 11. Only 10 of the lower ones were converged saddles that lead to the products, and those were at most 0.5 eV lower.", "As a test of the program alone, VASP made r²SCAN+rVV10 single points on the same structures for 1099 steps of smaller fragments without spin. Its barriers differed from our DFT code's by a mean 0.004 eV (0.6% of their mean size), and by at most 0.03."], "outcome": "The top is a saddle that was converged on DFT's forces, with a negative curvature along its mode. DFT relaxations from its two sides gave the structures before and after it. Those could stop at 0.05 eV/Å, so either may be a shelf and no true minimum.", "top_above_the_reactants_eV": {"rev-vdW-DF2": 0.93, "r²SCAN+rVV10": 1.07, "optB88-vdW": 0.93, "RPBE": 1.02, "range": "0.14 eV, 14% of their mean size (0.14 eV without RPBE)"}, "reaction_energy_eV": {"rev-vdW-DF2": -0.03, "r²SCAN+rVV10": 0.0, "optB88-vdW": -0.05, "RPBE": 0.0, "range": "0.05 eV, of values near zero (0.05 eV without RPBE)", "signs": "too near zero to tell"}, "rates": {"about": "By transition-state theory, at kT/h over the highest in free energy of the top and the two sides, with no tunnelling, diffusion or count of equivalent paths. Where two fragments meet, a constant is per site, and is to be multiplied by both coverages. The adsorbate's atoms vibrate harmonically on a rigid slab, with imaginary modes and those under 50 cm⁻¹ raised to that, which understates the entropy of what is loosely bound.", "°C": [200, 300, 400], "forward": {"rev-vdW-DF2_zero_point_change_to_the_top_eV": -0.15, "rev-vdW-DF2_prefactor_over_the_top_at_300_°C_per_s": "5.8e+12", "log10_rate_constant_per_s": {"rev-vdW-DF2": [4.3, 5.9, 7.0], "r²SCAN+rVV10": [2.9, 4.7, 5.9], "optB88-vdW": [4.3, 5.9, 6.9], "RPBE": [3.4, 5.1, 6.3], "range": [1.4, 1.2, 1.1], "range_without_RPBE": [1.4, 1.2, 1.1]}}, "backward": {"rev-vdW-DF2_zero_point_change_to_the_top_eV": -0.07, "rev-vdW-DF2_prefactor_over_the_top_at_300_°C_per_s": "5.9e+12", "log10_rate_constant_per_s": {"rev-vdW-DF2": [3.3, 5.0, 6.2], "r²SCAN+rVV10": [2.2, 4.1, 5.4], "optB88-vdW": [3.0, 4.7, 6.0], "RPBE": [2.7, 4.5, 5.8], "range": [1.1, 0.9, 0.8], "range_without_RPBE": [1.1, 0.9, 0.8]}}}, "in_rev-vdW-DF2": {"apart": {"PH2*": "P to 2 Al", "H*": "H to 1 Al", "PH*": "P to 3 Al and 1 Cu"}, "along_the_path": {"before": {"eV_against_the_top_on_the_structures_mesh": -0.9, "parting_P1–H3_Å": 1.43, "bonded": "P to 2 Al"}, "top": {"eV_against_the_top_on_the_structures_mesh": 0.0, "parting_P1–H3_Å": 1.83, "bonded": "P to 2 Al; H to 1 Al"}, "after": {"eV_against_the_top_on_the_structures_mesh": -0.54, "parting_P1–H3_Å": 3.21, "bonded": "P to 2 Al; H to 1 Al"}}, "at_the_top": {"bonds_to_the_slab_Å": {"P1–Al(s)": [2.4, 2.46], "H3–Al(s)": [1.85]}, "own_bonds_Å": {"P1–H2": 1.46, "P1–H3": 1.83}, "bader_charge_e": -1.3, "bader_charges_e": {"P1": -0.48, "H2": -0.41, "H3": -0.41}, "work_function_eV": {"clean": 4.09, "with_it": 4.23}, "largest_move_of_a_slab_atom_Å": 0.31, "wavenumbers_cm-1": "908i 166 214 245 485 527 581 851 2108", "structure_Å": "P1 0.00 0.00 1.73; H2 1.04 0.21 2.73; H3 -1.83 0.05 1.62; Al(s) 0.27 1.71 0.07; Al(s) 0.45 -1.86 0.18; Al(s) -3.00 0.15 0.19"}}, "run_times": ["a search for a fragment's poses with the learned potential PET-MAD (118 atoms): 280 s on 16 vCPUs (Intel Xeon).", "a search for a step's saddles with the learned potential PET-MAD (118 atoms): 1,558 s on 16 vCPUs (AMD EPYC).", "rev-vdW-DF2 search for a saddle and its ends in our DFT code, with the learned potential PET-MAD choosing the steps (118 atoms): 1,028 s on 16 vCPUs (AMD EPYC).", "rev-vdW-DF2 relaxation of a slab in our DFT code (115 atoms): 109 s on 16 vCPUs (Intel Xeon).", "rev-vdW-DF2 single point on a slab in our DFT code, with a search for lower electronic states, 3 runs (115 to 118 atoms): 61 to 696 s each on 16 vCPUs (AMD EPYC, Intel Xeon).", "r²SCAN+rVV10 single point on a slab in our DFT code, with a search for lower electronic states, 2 runs (115 to 118 atoms): 171 to 195 s each on 16 vCPUs (AMD EPYC).", "optB88-vdW single point on a slab in our DFT code, with a search for lower electronic states, 2 runs (115 to 118 atoms): 52 to 266 s each on 16 vCPUs (AMD EPYC, Intel Xeon).", "RPBE single point on a slab in our DFT code, with a search for lower electronic states, 2 runs (115 to 118 atoms): 43 to 49 s each on 16 vCPUs (AMD EPYC).", "searches for saddles and their ends with a learned potential, and not DFT (118 atoms): 16 s on one shared H100.", "rev-vdW-DF2 force constants of an adsorbate by finite differences in our DFT code (118 atoms): 465 s on 16 vCPUs (Intel Xeon)."]}